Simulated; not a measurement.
{"formula": "BaEuAg2Te2F2", "space_group": "P4mm", "property": "effective masses", "method": {"name": "r²SCAN without spin–orbit coupling or phonons, as the bare bands' conductivity masses, averaged over each edge's carriers at 300 K", "program": "The DFT code and BoltzTraP2 26.3.1", "known_error": "We have no test on magnets or on bands as narrow as its holes', whose masses depend strongly on the functional, and whose real carriers often hop as small polarons."}, "notes": ["A carrier's mass is the harmonic mean over directions.", "The distance to the next band is the least at one k-point, among the states within 0.1 eV of the edge.", "A density-of-states mass is that of one band with both spins which would hold as many carriers.", "The moments are held in their order, which a real crystal may have lost at 300 K. Another order, even of nearly the same energy, can halve or double a heavy mass.", "Values are capped at 50 mₑ. A heavier mass is only rough, and the interpolation's noise can make it far too light.", "r²SCAN puts europium's filled 4f states too high, so the holes here may be theirs where a real crystal's aren't.", "The remaining notes are on the crystal's structure and ground state.", "r²SCAN can make the volume of a compound of divalent Eu 5% too small.", "r²SCAN puts europium's filled 4f states too high, so the real gap may be much wider than r²SCAN's.", "The ground state's two gaps alone don't show whether spin–orbit coupling has inverted the bands.", "With spin–orbit coupling a gap in r²SCAN is usually too narrow, unless the bands are inverted, so it needn't be nearer the real one than the gap without.", "r²SCAN can choose the wrong magnetic order, or give one to a crystal that really has none."], "caution": "Some of these results are doubtful; see the notes after them.", "structure": {"cell": {"a": 4.415, "c": 9.727}, "sites": [["Ag", "2c", 0.5, 0, 0], ["Ba", "1a", 0, 0, 0.3666], ["Eu", "1b", 0.5, 0.5, 0.6508], ["Te", "1a", 0, 0, 0.8079], ["Te", "1b", 0.5, 0.5, 0.1936], ["F", "2c", 0.5, 0, 0.5195]], "relaxed_in": "r²SCAN", "starting_structure": "a calculated one from the Open Quantum Materials Database"}, "values": {"electron_mass_mₑ": 0.28, "electron_masses_by_direction_mₑ": {"in the ab plane": 0.25, "along c": 0.37}, "electron_density_of_states_mass_mₑ": 0.18, "effective_density_of_conduction_states_at_300_K_per_cm3": 1.8e+18, "conduction_bottom_at": "Γ", "distance_to_the_next_conduction_band_of_its_spin_eV": 0.64, "distance_to_the_conduction_bottom_of_the_other_spin_eV": 0.18, "hole_mass_mₑ": "over 50", "hole_masses_by_direction_mₑ": {"in the ab plane": "over 50", "along c": "over 50"}, "hole_density_of_states_mass_mₑ": 30, "effective_density_of_valence_states_at_300_K_per_cm3": 4e+21, "valence_top_at": "M", "distance_to_the_next_valence_band_of_its_spin_eV": 0.0, "distance_to_the_valence_top_of_the_other_spin_eV": 1.28}, "ground_state": {"method": "r²SCAN", "program": "dft", "energy_above_hull_meV_per_atom": 19, "magnetic_order": "ferromagnetic", "kind_of_order_is_decided_in_this_method": false}, "notes_on_the_results": {"notes": ["Spin–orbit coupling, which is left out, takes much of r²SCAN's gap, so the real masses may be far from these, and even several times lighter.", "Holes, whose edge lies at M: 110 mₑ in the ab plane and 660 along c, with a harmonic mean of 150. Their density-of-states mass, that of one band with both spins which would hold as many carriers as all their valleys do, is 29.5 mₑ. At the edge's own wavevector, the next band of its spin lies 0.06 eV lower. Among the states within 0.1 eV of the edge, that vertical distance falls to zero. The other spin's edge lies about 1.28 eV lower.", "HSE06 puts the valence top at Γ, so the holes' masses may differ from these.", "The gap of these bands, 0.53 eV, is well under HSE06's, 2.14, so a light band's mass is probably too light.", "The remaining notes are on the crystal's structure and ground state.", "Going by its formulas, the lowest mixture of competing phases holds more trivalent Eu than the crystal does. r²SCAN binds that ion too weakly, and so puts the crystal too low against that mixture.", "The magnetic order is undecided, since the lowest states are too close to rank with confidence.", "The gap depends on the order: in r²SCAN and on the same k-points, another state, with opposed spins and no net moment, has a gap that is 0.11 eV wider."]}, "run_times": {"this_property": ["r²SCAN single point with band energies, 2 runs (8 atoms, 216 k-points, spin-polarised): 46 s (bands at 40 k-points) and 61 s (bands at 36 k-points) on 4 vCPUs (Intel Xeon).", "r²SCAN single point with band energies, 4 runs (8 atoms, 216 k-points, spin-polarised): from 11 s (bands at 61 k-points) to 33 s (bands at 320 k-points) on 16 vCPUs (AMD EPYC), summing to 73 s.", "BoltzTraP2, band interpolation and Boltzmann transport (8 atoms, 9 bands, 150 irreducible k-points): 16 s on 4 vCPUs (AMD EPYC).", "Together these used 28 vCPU-minutes."]}}